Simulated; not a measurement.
{"material": "amorphous Sc₀.₉Al₀.₁O₁.₅ on GaN", "family": "amorphous insulators on GaN and silicon carbide", "design": {"channel": "GaN", "host": "Sc", "guest": "Al", "share": 0.1, "nitrogen": 0}, "what": "band alignment of amorphous Sc₀.₉Al₀.₁O₁.₅ on GaN(0001)", "method": "The line-up is the mean of 10 stacks in r²SCAN, and the insulator's edges are the median of 6 vibrating cells in dielectric-dependent PBE0. All were quenched with the learned potential PET-MAD. The channel's edges are HSE06's, with spin–orbit coupling. The code is our DFT code, but for the channel's lattice and spin–orbit shift and the permittivity, which are VASP's. The interfaces are abrupt, with no interlayer. A stack has a gap if r²SCAN gives it over 0.3 eV at its one k-point. The others are averaged in, and the barriers are unsound if they are the majority. The optical permittivity is from r²SCAN in VASP.", "check_against_measurements": {"summary": "Barriers for holes were compared with 18 photoemission values from three groups, mostly of simple oxides on GaN. A change of insulator within one group's values was 0.63 eV off, against 1.03 eV for predicting no change, but among the metal oxides alone it was hardly better than predicting no change. Barriers for electrons failed the same check (1.6 eV off, no better than no change), and oxynitrides, the interface's own dipole and the other properties are unchecked.", "properties": {"barrier for holes": {"bar": "missed, with an error in a change of 0.63 eV, where 0.5 was allowed and predicting no change gives 1.03", "least_change_taken_as_resolved": "0.65 eV"}}, "failed": {"barrier for electrons": "an error in a change of 1.63 eV, against a bar of 0.50 and 1.60 for predicting no change"}}, "known_limit": "Against 12 measured cases on GaN and SiC, ten of this method's conduction edges were within about 0.8 eV, as often high as low. MgO's was about 3 eV too low, and that of an oxide of Al and Ti 1.5 eV too high. So a change in the barrier for electrons between insulators was no better than predicting none.", "caveats": ["By our own rule, a cell is partly crystallised if its cations' strongest Bragg peak is over half a perfect crystal's. Glassy ones have 0.15 to 0.4 of it, and some lie between.", "The hybrid's gaps of these glasses can miss those of real films by about 2 eV either way. Silica's is 9.9 eV against a measured 8.9 (Afanas'ev and Stesmans, 2000), and MgO's barriers on GaN are 2.3 eV for holes and 0.1 for electrons, against a measured 1.2 and 2.8 (Supardan and colleagues, 2019)."], "percent_of_stacks_with_a_gap": 100.0, "channel_gap_ev": 3.154, "values": {"electron_barrier_ev": 1.867, "hole_barrier_ev": 0.938, "insulator_gap_ev": 5.959}, "standard_errors_of_sampling": {"electron_barrier_ev": 0.062, "hole_barrier_ev": 0.067, "insulator_gap_ev": 0.049}, "partly_crystallised_but_counted_with_the_rest": {"stacks": "1 of 10", "cells_of_the_glass": "0 of 6"}, "definitions": "The barrier for holes is the channel's valence edge less the insulator's, and that for electrons is the insulator's conduction edge less the channel's. By our own rule, the glass's valence edge passes over one filled level for every 20 anions, which in oxides usually puts it 0.2 to 0.7 eV under the highest, and with nitrogen can put it further. Its conduction edge passes over up to as many empty levels that are spread over fewer than ten atoms.", "run_times": ["r²SCAN and HSE06 on the channel's crystal in our DFT code (4 atoms): 11 s on 16 vCPUs (Intel Xeon).", "melt, quench and vibrations of the glass with PET-MAD, 6 runs (105 atoms): 1,690 to 1,758 s each on 4 vCPUs (AMD EPYC).", "r²SCAN relaxation of the glass in our DFT code, 6 runs (105 atoms): 90 to 302 s each on 16 vCPUs (AMD EPYC, Intel Xeon).", "levels of the glass in our DFT code, once with HSE06 and twice with dielectric-dependent PBE0, 6 runs (105 atoms): 228 to 776 s each on 16 vCPUs (AMD EPYC, Intel Xeon).", "melt and quench of the insulator on the channel with PET-MAD, 10 runs (292 atoms): 810 to 1,954 s each on 16 vCPUs (AMD EPYC, Intel Xeon).", "r²SCAN relaxation of the stack in our DFT code, 10 runs (382 atoms): 311 to 629 s each on 16 vCPUs (AMD EPYC, Intel Xeon)."]}